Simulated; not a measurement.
{"formula": "SrAu2SnSe4", "space_group": "I222", "property": "band gap under pressure", "method": {"name": "r²SCAN+rVV10, from cells of slightly less and more volume with the shape and atoms relaxed, at 0 K", "program": "dft", "known_error": "In our tests of r²SCAN on nine mostly stiff crystals without moments, the gap's dE/d ln V was on average 1.0 eV from the measured one and its dE/dP 7 meV per GPa, though a soft crystal's error per GPa can be many times that."}, "notes": ["The slopes leave out spin–orbit coupling, which can change them."], "caution": "The crystal's structure or ground state is in some doubt; see the notes after the results.", "structure": {"cell": {"a": 6.806, "b": 7.849, "c": 8.288}, "sites": [["Sr", "2a", 0, 0, 0], ["Au", "4h", 0.5, 0.3105, 0], ["Sn", "2d", 0, 0.5, 0], ["Se", "8k", 0.2136, 0.3077, 0.1776]], "relaxed_in": "r²SCAN+rVV10", "starting_structure": "a calculated one, made by putting other elements into a structure from the Materials Project or the Crystallography Open Database and relaxing it with the learned potential PET-OMat"}, "values": {"gap_slope_with_pressure_meV_per_GPa": -186, "gap_slope_with_log_volume_eV": 5.46, "least_direct_gap_slope_with_log_volume_eV": 5.44, "hydrostatic_bulk_modulus_GPa": 29.4}, "ground_state": {"method": "r²SCAN+rVV10", "program": "dft", "energy_above_hull_meV_per_atom": 54, "band_gap_eV": 0.9, "band_gap_with_spin_orbit_eV": 0.87, "magnetic_order": "none"}, "notes_on_the_results": {"notes": ["With 2% less and more volume (steps of 0.02 in ln V), and the shape and atoms relaxed, the pressure changes by +0.62 and −0.55 GPa, which is a bulk modulus of 29.4 GPa. Each 1% of volume changes a by 0.07%, b by 0.31% and c by 0.62%.", "The r²SCAN+rVV10 gap changes by −114 meV when squeezed and by +104 meV when stretched, so dE/d ln V is 5.46 eV and dE/dP is −185.6 meV per GPa.", "The least direct gap changes by −112 meV when squeezed and by +106 meV when stretched, so its dE/d ln V is 5.44 eV and its dE/dP is −185.2 meV per GPa.", "The remaining notes are on the crystal's structure and ground state.", "At its size, the gap in r²SCAN+rVV10 is typically 20 to 40% too narrow, by our tests, and can be under half the real one."]}, "run_times": {"this_property": ["r²SCAN+rVV10 relaxation in a fixed cell, 6 runs (8 atoms, 192 k-points): from 8 s (1 step) to 25 s (4 steps) on 16 vCPUs (AMD EPYC), summing to 96 s.", "r²SCAN+rVV10 single point with band energies, 3 runs (8 atoms, bands at 37 k-points): from 19 s (45 k-points) to 28 s (108 k-points) on 4 vCPUs (AMD EPYC), summing to 74 s.", "Together these used 31 vCPU-minutes."]}}